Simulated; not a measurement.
{"material": "amorphous Mo₄₂Cu₃₆Al₂₂", "nominal_atomic_percent": {"Al": 22.0, "Cu": 36.0, "Mo": 42.0}, "how_its_cells_were_made": "The learned potential PET-MAD-S 1.6 cooled 6 melts of about 100 atoms (starting temperature 2000 to 2300 K) at 22 to 25 K/ps, with its pressure corrected to DFT's, to 45% of their starting temperature, and then to 300 K in a few ps. VASP, in r²SCAN at one k-point, without spin, then relaxed each glass's atoms and volume at 0 K. So fast a quench leaves more disorder than a real glass has, and the composition may really crystallise or unmix.", "caution": "Some of these results are doubtful; see the notes after them.", "cell": "Number 4 of 5. One cell's values scatter about the glass's.", "atoms_in_the_cell": {"Al": 22, "Cu": 36, "Mo": 42}, "structure": {"method": "A learned potential's quench, relaxed in r²SCAN by VASP.", "cubic_cell_side_angstrom": 11.25, "positions_angstrom": {"Al": [[6.32, 1.15, 5.25], [0.68, 5.67, 2.32], [7.0, 6.56, 6.7], [7.78, 5.01, 4.78], [9.97, 8.76, 5.19], [6.54, 7.48, 9.0], [7.53, 10.93, 8.21], [10.89, 7.89, 7.51], [7.64, 8.4, 1.7], [9.84, 0.9, 10.22], [0.04, 3.36, 9.17], [5.01, 4.99, 1.31], [3.57, 7.59, 9.53], [3.53, 3.44, 10.92], [7.84, 3.18, 1.03], [1.18, 10.17, 7.49], [10.38, 4.53, 4.78], [8.69, 10.12, 3.27], [8.95, 4.27, 7.43], [7.5, 5.68, 10.9], [0.75, 7.98, 0.36], [0.93, 1.66, 0.68]], "Cu": [[3.08, 0.8, 7.71], [8.79, 3.31, 3.26], [10.7, 2.76, 6.51], [10.29, 10.97, 6.38], [8.51, 8.65, 7.43], [10.12, 8.16, 9.88], [7.9, 10.34, 5.77], [4.78, 6.35, 7.64], [9.61, 4.86, 1.43], [0.3, 1.05, 8.25], [5.56, 6.0, 4.66], [10.75, 2.06, 4.23], [0.12, 3.29, 2.32], [9.14, 1.44, 7.75], [0.66, 10.84, 10.42], [1.31, 8.71, 9.34], [6.22, 3.32, 10.34], [9.43, 6.5, 6.04], [5.35, 0.44, 7.36], [8.14, 2.79, 5.71], [10.2, 2.96, 0.15], [4.97, 5.45, 10.04], [6.84, 4.89, 8.56], [10.03, 10.24, 8.73], [10.93, 10.84, 3.95], [8.51, 2.99, 9.67], [2.15, 1.88, 9.71], [9.78, 5.03, 10.21], [8.95, 6.48, 8.53], [3.23, 8.98, 0.37], [9.48, 7.1, 0.65], [6.86, 2.25, 8.05], [2.88, 10.54, 9.63], [8.85, 0.89, 4.6], [3.48, 9.48, 7.54], [1.12, 4.24, 0.13]], "Mo": [[2.94, 3.36, 2.29], [5.37, 9.85, 9.49], [3.42, 9.97, 2.87], [1.9, 3.02, 7.24], [4.57, 1.01, 3.16], [3.81, 10.96, 5.33], [2.86, 6.18, 0.54], [9.38, 6.55, 3.37], [7.19, 5.78, 2.33], [5.76, 3.9, 6.22], [1.33, 0.86, 5.73], [3.22, 5.19, 6.02], [4.87, 1.09, 9.89], [5.08, 7.69, 2.61], [0.34, 5.27, 7.18], [1.53, 9.28, 4.94], [2.17, 7.81, 2.62], [5.56, 7.58, 0.19], [3.79, 2.46, 5.38], [10.77, 8.45, 2.65], [5.9, 3.4, 3.47], [7.39, 7.97, 4.51], [3.86, 8.01, 5.23], [6.01, 9.98, 3.8], [3.25, 0.52, 0.65], [1.78, 1.13, 3.3], [3.35, 5.59, 3.49], [7.26, 0.61, 11.01], [4.42, 3.27, 8.26], [5.34, 2.23, 1.18], [5.54, 10.4, 0.99], [7.77, 9.39, 10.41], [2.23, 7.26, 7.18], [7.26, 1.02, 2.59], [2.63, 5.0, 8.96], [0.89, 6.7, 4.9], [1.14, 10.33, 1.73], [9.75, 1.01, 1.83], [0.67, 6.23, 9.54], [1.58, 3.62, 4.68], [9.84, 10.01, 0.65], [5.84, 9.09, 6.75]]}}, "density": {"method": "The volume that VASP's r²SCAN gave after the learned potential's quench.", "known_error": "Against 31 measured amorphous metals it was 3% high on average, and its root-mean-square error in a change was 9%.", "g_per_cm3": 8.06}, "resistivity": {"method": "Calculated by the Kubo–Greenwood formula, in r²SCAN without spin, by our plane-wave PAW DFT code, at 500 eV on a shifted 3×3×3 mesh. The formula's delta function is broadened to a half-width of 0.1 eV at 1/e of its height. The conductivity is averaged over the axes. The structure is VASP's relaxed one, with no thermal motion, so the temperature enters only by the Fermi function. Spin–orbit coupling, localisation beyond the cell, and a real sample's impurities, voids and surfaces are left out.", "known_error": "It narrowly missed our bar on 93 measured amorphous metals with under 40% of Mn, Fe and Co. It was about 10% low on average, and the root-mean-square error of the logarithm was 26% (32% among films), against 53% for one constant. By a split made afterwards, the 71 that are based on transition metals give 21% against 28%, with 83% of clearly different pairs in the right order, where our bar is 85%. All ten that measure over 300 µΩ cm came out at 0.4 to 0.7 of that. Only one of the 93 held nitrogen, and none was a boride or phosphide of an early transition metal.", "cautions": ["Some of these results are doubtful; see the notes after them."], "at_300_k_microohm_cm": 154.0, "at_other_broadenings_microohm_cm": {"0.05 eV": 156.0, "0.2 eV": 153.0, "0.4 eV": 147.0}, "notes_on_the_results": {"cautions": ["In this cell, the program found no broadening at which the conductivity is level at 300 K.", "Among the checked alloys that were calculated at 100 to 200 µΩ cm, one constant did as well as this method (22%), so a small difference from another such alloy may not be real."]}}, "density_of_states": {"method": "Our sums over the same levels, in r²SCAN without spin, by our plane-wave PAW DFT code, each broadened by exp(−x²/s²) with s = 0.15 eV, and counting both spins.", "known_error": "It wasn't checked against measurements. A measured Sommerfeld coefficient is larger than the bare one, by the electrons' coupling to vibrations and spins.", "at_the_fermi_level_per_ev_and_atom": 0.51}, "notes_on_the_results": {"caution": ["Some or all of this alloy's cells have partly unmixed, into domains about as wide as a cell. So the values can depend on the cell's size, and needn't be a uniform glass's."]}, "run_times": ["r²SCAN ground state and Kubo–Greenwood sums in our DFT code (100 atoms): 267 s on 16 vCPUs (AMD EPYC)."]}